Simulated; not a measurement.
{"formula": "Na2CaMgF6", "space_group": "P2_1/c", "property": "relaxed structure and formation energy", "method": {"name": "r²SCAN", "program": "dft", "known_error": "On oxides and halides in our tests, it missed measured formation enthalpies by 0.07 eV per atom and volumes by 1% on average. Its competing phases and elements may have used any of our builds. Put on one zero, their energies agreed within 0.13 meV per atom in nine of ten, but about one magnetic run in fifty ended in another state."}, "notes": ["A learned potential took the relaxation's first steps, and DFT finished it. No distortion of lower symmetry was looked for, except any that an order of spins or orbitals brings, so the crystal may be unstable against one.", "The hull is built from a list of measured and predicted phases of these elements, in the same method. Most of those were relaxed by a learned potential and then loosely by DFT, which in a few left the potential's cell as it was.", "A label such as F1 counts that element's sites, in the structure's order.", "The formation energy is relative to bcc Na, fcc Ca, hcp Mg and F₂ molecules.", "Our list of phases has no other structure of this formula, so none was compared.", "The gap of a halide in r²SCAN is typically 25 to 35% too narrow, by our tests."], "values": {"formation_energy_eV_per_atom": -3.579, "energy_above_hull_meV_per_atom": 41, "cohesive_energy_eV_per_atom": 4.7, "band_gap_eV": 7.73, "gap_is_direct": true, "least_direct_gap_eV": 7.73, "density_g_per_cm3": 2.96, "volume_Å3_per_atom": 12.6, "magnetic_order": "none", "dimensions_of_bonding": 3, "is_polar": false, "nearest_neighbours_Å": {"Mg–F": 1.97, "Ca–F": 2.21, "Na–F": 2.28}, "neighbours": {"Na": "8 F at 2.28 to 2.91 Å [1 more F at 3.39 Å]", "Ca": "6 F (2 at 2.21, 2 at 2.24 and 2 at 2.25 Å) [CaF₆ octahedron, angles 85 to 95°]", "Mg": "6 F (2 at 1.97, 2 at 2.00 and 2 at 2.01 Å) [MgF₆ octahedron]", "F1": "1 Mg at 2.01 Å, 1 Ca at 2.25 Å and 2 Na at 2.28 and 2.34 Å", "F2": "1 Mg at 1.97 Å, 1 Ca at 2.21 Å and 3 Na (1 at 2.28, 1 at 2.63 and 1 at 2.84 Å)", "F3": "1 Mg at 2.00 Å, 1 Ca at 2.24 Å and 3 Na (1 at 2.29, 1 at 2.57 and 1 at 2.91 Å)"}, "shortest_distances_of_other_pairs_Å": {"Na–Ca": 3.22, "Na–Mg": 3.24, "Na–Na": 3.85, "Ca–Mg": 3.98}, "lowest_mixture_of_other_formulas": [{"formula": "NaMgF3", "space_group": "Pnma", "share_of_atoms": 0.5, "formation_energy_eV_per_atom": -3.513, "structure_is_from": "the Materials Project"}, {"formula": "CaF2", "space_group": "Fm-3m", "share_of_atoms": 0.3, "formation_energy_eV_per_atom": -4.245, "structure_is_from": "the Materials Project"}, {"formula": "NaF", "space_group": "Fm-3m", "share_of_atoms": 0.2, "formation_energy_eV_per_atom": -2.951, "structure_is_from": "the Materials Project"}], "energy_above_that_mixture_meV_per_atom": 41}, "structure": {"cell": {"a": 5.5, "b": 5.749, "c": 9.651, "beta": 124.35}, "sites": [["Na", "4e", 0.2654, 0.0584, 0.7475], ["Ca", "2a", 0, 0, 0], ["Mg", "2d", 0.5, 0, 0.5], ["F", "4e", 0.1449, 0.0574, 0.2669], ["F", "4e", 0.2668, 0.6806, 0.0594], ["F", "4e", 0.3963, 0.2109, 0.0704]], "relaxed_in": "r²SCAN", "before_relaxation": {"source": "a calculated one from the Alexandria database", "space_group": "P2_1/c", "cell": {"a": 5.608, "b": 5.836, "c": 9.816, "beta": 124.6}, "sites": [["Na", "4e", 0.2618, 0.054, 0.7464], ["Ca", "2a", 0, 0, 0], ["Mg", "2d", 0.5, 0, 0.5], ["F", "4e", 0.1465, 0.056, 0.2663], ["F", "4e", 0.2667, 0.6827, 0.058], ["F", "4e", 0.3929, 0.212, 0.0696]]}}, "notes_on_the_results": {"notes": ["Through its 8 F, Na shares faces with 1 Ca and 1 Mg, edges with 4 Na, 2 Ca and 2 Mg, and corners with 6 Na, 1 Ca and 1 Mg. Through its 6 F, Ca shares faces with 2 Na, edges with 4 Na, and corners with 2 Na and 6 Mg. Through its 6 F, Mg shares faces with 2 Na, edges with 4 Na, and corners with 2 Na and 6 Ca.", "No moments survive from a start with parallel spins.", "The band gap is direct, at Γ. The valence bands are as high at the zone-boundary point k = (0.5, 0, 0), to within 0.01 eV. Here k is in the reciprocal axes of the conventional cell."]}, "run_times": {"relaxation_and_ground_state": ["The learned potential PET-MAD, first guess at the structure, which DFT may not use (20 atoms): 16 s on 4 vCPUs (AMD EPYC).", "r²SCAN single point (20 atoms, 36 k-points, spin-polarised): 19 s on 4 vCPUs (Intel Xeon).", "r²SCAN single point (20 atoms, 150 k-points): 9 s on 16 vCPUs (Intel Xeon).", "r²SCAN relaxation (20 atoms, 36 k-points, 4 steps): 6 s on 16 vCPUs (Intel Xeon).", "r²SCAN single point with band energies, 2 runs (20 atoms, 36 k-points): 8 s (bands at 49 k-points) and 12 s (bands at 92 k-points) on 16 vCPUs (Intel Xeon).", "Together these used 12 vCPU-minutes."]}}